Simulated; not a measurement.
{"formula": "MgZr2C", "space_group": "P6_3/mmc", "property": "magnetic moments under pressure", "method": {"name": "r²SCAN, from cells of slightly less and more volume with the shape and atoms relaxed, at 0 K", "program": "dft", "known_error": "In our tests of r²SCAN on three strongly magnetic metals, the net moment's fall with pressure was within 12% of the measured one in two of them, but three times too small in YFe₂, and in 29 crystals whose d ln m/d ln V was 1 or more, another meta-GGA found no magnetic order in half, and typically differed by a factor of two in the rest."}, "caution": "The crystal's structure or ground state is in some doubt; see the notes after the results.", "values": {"log_moment_slope_with_log_volume": null, "hydrostatic_bulk_modulus_GPa": 90.5}, "structure": {"cell": {"a": 3.331, "c": 15.937}, "sites": [["Mg", "2c", "1/3", "2/3", 0.25], ["Zr", "4f", "1/3", "2/3", 0.5782], ["C", "2a", 0, 0, 0]], "relaxed_in": "r²SCAN", "starting_structure": "a calculated one, made by putting other elements into a structure from the Materials Project or the Crystallography Open Database and relaxing it with the learned potential PET-OMat"}, "ground_state": {"method": "r²SCAN", "program": "dft", "energy_above_hull_meV_per_atom": 29, "magnetic_order": "ferromagnetic", "kind_of_order_is_decided_in_this_method": false}, "notes_on_the_results": {"notes": ["With 2% less and more volume (steps of 0.02 in ln V), and the shape and atoms relaxed, in the same magnetic order, the pressure changes by +1.88 and −1.74 GPa, which is a bulk modulus of 90.5 GPa. Each 1% of volume changes a by 0.28% and c by 0.45%.", "The moments are too weak for a slope, at 0.044 μB per atom. From the squeezed cell to the stretched one, the integral of the spin density's size is 0.053, 0.044 and 0.034 μB per atom.", "The remaining notes are on the crystal's structure and ground state.", "The crystal lies 29 meV per atom above another structure of this formula, one from Alexandria in space group R-3m.", "The magnetic order is undecided, since a rougher run with opposed spins, which are slight within the atomic spheres, ended near or below parallel spins and wasn't followed up. DFT often gives a metal weak moments that the real one lacks, so this one's may not be real."]}, "run_times": {"this_property": ["r²SCAN relaxation in a fixed cell, 5 runs (8 atoms, 900 k-points, spin-polarised): from 7 s (1 step) to 52 s (2 steps) on 16 vCPUs, summing to 2.5 min."]}}